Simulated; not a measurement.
{"formula": "Li2AgPuCl6", "space_group": "R3", "property": "magnetic ground state among collinear orders", "method": {"name": "r²SCAN+U (U = 1 eV on Pu)", "program": "dft", "known_error": "Our tests don't give its error for the magnetic order of a compound of Np or Pu, and it can choose the wrong order, or give one to a crystal that really has none."}, "notes": ["The moments are spins alone, and a site's is that within a sphere whose radius is about 0.4 of its atom's shortest bond.", "The values with spin–orbit coupling rest on a further run, with no atom moved and the spins started along c. All the others leave it out. A small change in an actinide's spin doesn't show that the coupling matters little.", "The moments on plutonium are the spins alone, without the orbital moment, which opposes the spin and is usually as large or larger. The real moments on plutonium, and their order, may be quite different, or they may vanish. With five 5f electrons plutonium's real moment is about 1 μB at most, and with six it is zero, so a larger spin here doesn't mean a larger real moment.", "With spin–orbit coupling a gap in r²SCAN+U is usually too narrow, so it needn't be nearer the real one than the gap without."], "caution": "Some of these results are doubtful; see the notes after them.", "values": {"magnetic_order": "ferromagnetic", "kind_of_order_is_decided_in_this_method": false, "net_moment_μB_per_formula_unit": 5.0, "magnetisation_T": 0.25, "site_moments_μB": {"Pu": 4.71}, "with_spin_orbit": {"sizes_of_spin_moments_μB": {"Pu": 4.55}, "net_spin_moment_μB_per_formula_unit": 4.85}, "without_it_on_the_same_k_points": {"sizes_of_spin_moments_μB": {"Pu": 4.71}, "net_spin_moment_μB_per_formula_unit": 5.0}, "list_of_orders": [{"order": "parallel spins", "energy_meV_per_magnetic_atom": 0}, {"order": "spins opposed in 2/3 of the Pu–Pu pairs at 6.68 Å, none at 7.15 Å and all at 7.17 Å", "energy_meV_per_magnetic_atom": 0.1}, {"order": "spins opposed in 2/3 of the Pu–Pu pairs at 6.68 Å, half at 7.15 Å and none at 7.17 Å", "energy_meV_per_magnetic_atom": 0.1}, {"order": "spins opposed in none of the Pu–Pu pairs at 6.68 Å, all at 7.15 Å and all at 7.17 Å", "energy_meV_per_magnetic_atom": 0.1}]}, "structure": {"cell": {"a": 6.682, "c": 18.083}, "sites": [["Li", "3a", 0, 0, 0], ["Li", "3a", 0, 0, 0.4919], ["Ag", "3a", 0, 0, 0.2065], ["Pu", "3a", 0, 0, 0.6934], ["Cl", "9b", 0.0078, 0.6328, 0.2599], ["Cl", "9b", 0.0111, 0.3711, 0.76]], "relaxed_in": "r²SCAN+U (U = 1 eV on Pu)", "starting_structure": "a calculated one from the Alexandria database"}, "ground_state": {"method": "r²SCAN+U", "program": "dft", "energy_above_hull_meV_per_atom": 34}, "notes_on_the_results": {"notes": ["By their coarse meshes of k-points, the list's energies can be several meV off.", "The lowest orders that were compared lie within 1 meV per magnetic atom of each other, so in this method the crystal would order only below about 10 K, if at all, unless other pairs of spins couple more strongly.", "The magnetic order is undecided, since the lowest states are too close to rank with confidence. One of them has opposed spins and no net moment, and the values are for another.", "This is the lowest state found from eight collinear starts. The list's distances and energies, per Pu, are from rougher runs with fewer k-points, on the structure relaxed from parallel spins. With the full k-points, and relaxed only where that promised a gain, the best other state lies 0.1 meV per Pu higher. The list leaves out further states, from +0.2 up.", "An order of the f orbitals strains the crystal by up to 0.3% and shifts atoms by up to 0.04 Å, which is averaged out in the structure that is given. Before that averaging, Pu has 6 Cl at 2.71 to 2.76 Å.", "The electrons with a U may settle in several states, and this is the lowest that a search found in this cell. The orbitals with a U have less symmetry than the starting structure, and the atoms were free to follow. A run that starts from free atoms' orbitals, with high parallel spins, ends instead in another insulating state. That lies 7 meV per atom above the lowest state that a search of the orbitals finds, with both on a starting guess that a learned potential had relaxed and DFT hadn't."]}}